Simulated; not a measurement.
{"formula": "Lu", "space_group": "P6_3/mmc", "property": "relaxed structure and ground state", "method": {"name": "revPBE+D3", "program": "dft", "in_general": "The crystal is relaxed with density functional theory in a plane-wave PAW code, using revPBE+D3, with spin. That is revPBE, a GGA functional, with the D3(BJ) correction for dispersion forces. DFT starts from a learned potential's guess (PET-MAD or PET-OMat) where that lies near the starting structure, and from the starting structure too where the guess goes far. A few collinear magnetic orders are tried wherever a moment survives, and the relaxation keeps the starting symmetry unless such an order lowers it. All this is at 0 K, for perfectly ordered crystals, without zero-point energy, spin–orbit coupling or a Hubbard U."}, "values": {"volume_Å3_per_atom": 27.76, "density_g_per_cm3": 10.47, "formation_energy_eV_per_atom": 0.0, "band_gap_eV": 0.0, "magnetic_order": "none"}, "structure": {"cell": {"a": 3.453, "c": 5.376}, "sites": [["Lu", "2c", "1/3", "2/3", 0.25]], "relaxed_in": "revPBE+D3", "starting_structure": "a measured one from the Crystallography Open Database", "before_relaxation": {"space_group": "P6_3/mmc", "cell": {"a": 3.51, "c": 5.567}, "sites": [["Lu", "2c", "1/3", "2/3", 0.25]]}}, "measured": ["Measured at an unlisted temperature: a = 3.510 Å and c = 5.567 Å (Harris and Raynor, Journal of the Less-Common Metals 17, 336, 1969; COD 1538083). The relaxed volume is 6.5% smaller."], "notes_on_the_results": {"notes": ["Relaxed Lu: space group P6_3/mmc, 2 atoms in the primitive cell, 27.76 Å³ per atom, 10.47 g/cm³", "Neighbours: Lu has 12 Lu (6 at 3.35 and 6 at 3.45 Å) [anticuboctahedron].", "Formation energy: 0.000 eV per atom, from hcp Lu (space group P6_3/mmc).", "Magnetism: no moments. No lower state came from starting with parallel or opposed spins.", "Band gap (revPBE+D3): none, so it is a metal. The density of states at the Fermi level, averaged over about 0.1 eV, is 1.59 per eV per atom."]}, "run_times": {"this_calculation": ["revPBE+D3 single point, 6 runs: from 2 s (2 atoms, 1,152 k-points, light settings) to 31 s (4 atoms, 576 k-points, spin-polarised, light settings) on 4 vCPUs, summing to 75 s.", "revPBE+D3 relaxation, 2 runs (2 atoms, 4 steps): 9 s (2,025 k-points) and 15 s (4,693 k-points) on 4 vCPUs (AMD EPYC).", "revPBE+D3 single point with band energies (2 atoms, 1,152 k-points, bands at 300 k-points): 5 s on 4 vCPUs (AMD EPYC).", "s-dftd3, D3 dispersion energies at several volumes (2 atoms): 1 s on 4 vCPUs (Intel Xeon).", "Together these used 7.0 vCPU-minutes."]}}